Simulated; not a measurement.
{"formula": "TlCuNpTe3", "space_group": "Cmcm", "property": "band gap", "method": {"name": "HSE06, without phonons or spin–orbit coupling", "program": "dft", "known_error": "We have no test on such magnets, and in our tests on four magnetic dioxides of actinides HSE06 missed the measured gap by 0.3 eV on average."}, "notes": ["Whether the gap is direct is judged in the zone of the magnetic cell, which is twice as large as the crystal's primitive cell and folds its bands.", "Spin–orbit coupling, which is left out, splits a partly filled f shell, and may change this gap markedly.", "The remaining notes are on the crystal's structure and ground state.", "A partly filled 5f shell has several states in r²SCAN, and a calculation can end in one that is up to 0.1 eV per atom above the lowest, with another gap and another ranking of the magnetic orders.", "The ground state's moments on neptunium are the spins alone, without the orbital moments that spin–orbit coupling brings. The real moments on neptunium, and their order, may be quite different, or they may vanish.", "r²SCAN+rVV10 can choose the wrong magnetic order, or give one to a crystal that really has none."], "caution": "The crystal's structure or ground state is in some doubt; see the notes after the results.", "values": {"band_gap_eV": 1.07, "gap_type": "indirect", "least_direct_gap_eV": 1.29, "band_gap_with_spin_orbit_eV": null}, "structure": {"cell": {"a": 4.29, "b": 15.106, "c": 11.3}, "sites": [["Tl", "4c", 0, 0.2486, 0.25], ["Cu", "4c", 0, 0.5332, 0.25], ["Np", "4a", 0, 0, 0], ["Te", "4c", 0, 0.9298, 0.25], ["Te", "8f", 0, 0.3643, 0.564]], "relaxed_in": "r²SCAN+rVV10", "starting_structure": "a calculated one from the Open Quantum Materials Database"}, "ground_state": {"method": "r²SCAN+rVV10", "program": "dft", "energy_above_hull_meV_per_atom": 7, "band_gap_eV": 0.6, "band_gap_with_spin_orbit_eV": 0.51, "magnetic_order": "antiferromagnetic"}, "notes_on_the_results": {"notes": ["HSE06 with spin–orbit coupling isn't set up here for magnets. The change that the coupling makes in r²SCAN+rVV10 would leave a gap of 0.98 eV, but what it does to this partly filled shell there needn't hold in HSE06.", "The remaining notes are on the crystal's structure and ground state.", "The ground state's band edges weren't searched for again with spin–orbit coupling, so its gap with that may be too wide."]}, "run_times": {"this_property": ["HSE06 single point with band energies, 2 runs (24 atoms, 12 k-points, bands at 10 k-points, spin-polarised): 31 to 71 min each on 32 vCPUs (Intel Xeon).", "PBEsol+U single point, with its SCF unconverged (24 atoms, 4 k-points, spin-polarised): 3.2 min on 4 vCPUs (Intel Xeon).", "PBEsol+U single point, 2 runs (24 atoms, 4 k-points, spin-polarised): 7.2 to 13 min each on 4 vCPUs (Intel Xeon).", "PBEsol+U search for the lowest filling of the orbitals (24 atoms, 4 k-points, spin-polarised, light settings): 14 min on 4 vCPUs (Intel Xeon).", "Together these used 57 vCPU-hours."]}}